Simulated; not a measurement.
{"subject": "Diffusion of one Ag adatom on Ti(0001) under 3% of biaxial compression", "series": ["Adatoms on Ti(0001) under 3% of biaxial compression, in which the adatom changes", "Ag adatoms on Ti(0001), under strain, in which the biaxial strain changes"], "substrate": "The cell has Ti₆₄ and one adatom, in 11.26 × 11.26 Å at 60°, and is 22.2 Å high. It was cut from the hcp crystal (a = 2.901 Å in PBEsol, and r²SCAN+rVV10's c/a of 1.580), with close-packed rows along x, and its lowest 32 atoms are held. In PBEsol the slab's moments of over 0.3 μB are all parallel. The clean slab was relaxed in each semilocal method, also from one random shake, after which it distorted by up to 0.34 Å in PBEsol (which lowers the cell by 0.03 eV). Each method keeps its own lowest structure, and the others' began from r²SCAN+rVV10's. No other reconstruction was tried, whatever the real face does.", "method": {"PBEsol": "Plane-wave PAW in the DFT code, with a cutoff of 420 eV (the middle of a smooth one), 3 × 3 k-points centred on Γ, Gaussian smearing of 0.15 eV extrapolated to zero, and a dipole correction. Spin is collinear, with a free moment. Each site and saddle is converged to 0.03 eV/Å on DFT's own forces, and each saddle's DFT curvature along its path is negative or nearly zero, unless a doubt says otherwise. Forces had an SCF tolerance of 1e-6 eV an atom, which is looser than the default. Each energy had the default, and the program's search for lower electronic states. In a magnetic slab that search keeps the order of the slab's moments.", "r²SCAN+rVV10": "Converged in the same way at its own lattice constant (+0.9%), with a cutoff of 450 eV. PBEsol's points didn't give its barriers, so it had a search of its own, from those paths.", "RPBE": "Converged in the same way at its own lattice constant (+2.3%), with a cutoff of 420 eV. PBEsol's points didn't give its barriers, so it had a search of its own, from those paths.", "search": "The learned potential PET-MAD-S v1.6.0, corrected to this case's 196 PBEsol points, proposed the structures. From 25 unlike places it found 19 sites and traced 36 paths between sites, and 6 exchanges with one surface atom, of which DFT followed the lowest if it came within about 0.6 eV of the hops. Every energy here is DFT's, but which sites a saddle joins, and the stability of each point in other directions, rest on that corrected potential. An exchange that DFT didn't follow can still end far below the adatom's lowest site.", "left_out": "The energies have no zero-point or thermal part, and no spin–orbit coupling. The cell is neutral, and the surface has no defects but those named."}, "known_errors": ["No measurement on a strained, capped, alloyed or partly covered metal was compared. Against 87 measured barriers on flat faces, mostly of metals, r²SCAN+rVV10's median error is 26% (0.08 eV), more often too high than too low, which misses our mark of 20%. Between cases that share an adatom or a substrate and differ by over 0.1 eV, it has the right order in 169 of 186 pairs, with a mean error of 47% of the mean difference. The measurements have errors too, and those of different laboratories sometimes differ severalfold. On the 67 that all three have, the median errors are 25% in r²SCAN+rVV10, 26% in PBEsol and 19% in RPBE.", "Against 26 measured adsorption energies of metal atoms, nearly all on metals, r²SCAN+rVV10's median error is 26% (0.53 eV; always guessing the measured median gives 15%), and it binds too strongly in 21. That misses our mark of 10%.", "A harder search from other starts, begun on another potential, was made for 24 random cases of this sort. It changed none of 31 barriers by over 0.03 eV, and 2 more had a value in only one of the searches. Rearranged structures are only met by chance, and it met one over 0.1 eV below the usual search's lowest in 1 of those cases. In one its lowest site was 1.6 eV (20%) higher.", "In 15 random cases on flat metals, two more layers with a finer k-mesh and more vacuum changed barriers by a mean of 0.01 eV (2% of their mean size) and at most 0.03 eV, and adsorption energies by a mean of 0.04 eV (1% or less of their mean size) and at most 0.14 eV. In 1 case the larger cell gave no barrier. In one more the two cells' lowest sites were unlike structures, 2.8 eV apart.", "In 11 random cases on flat metals, a wider cell changed barriers by a mean of 0.01 eV (3% of their mean size) and at most 0.07 eV, and adsorption energies by a mean of 0.04 eV (1% of their mean size) and at most 0.11 eV. In one more the two cells' lowest sites were unlike structures, 1.1 eV apart."], "meanings": "An adsorption energy is from the clean slab and the free atom, and is negative where the atom binds. A barrier for hopping is the highest saddle on the lowest route that was found from the adatom's lowest site to a copy of it, less that site's energy. A structure counts as rearranged, and not as a site, if an atom of the slab has left its place, or if the adatom lies over 2 Å below where it would touch the slab from above (by covalent radii).", "doubts": ["Some of these results are doubtful; see the notes after them."], "energies_eV": {"barrier for hopping, in the easiest direction": {"r²SCAN+rVV10": 0.007, "RPBE": 0.005}, "adsorption energy": {"PBEsol": -3.386, "r²SCAN+rVV10": -3.074, "RPBE": -2.438}}, "not_found": ["PBEsol has no barrier for hopping in the easiest direction, as it didn't converge on the starting site."], "agreement_between_methods": ["The barrier for hopping spans 0.002 eV among these 2 methods.", "The adsorption energy spans 0.948 eV among these 3 methods, or 32% of their mean size.", "They agree on the sign of each energy that more than one of them gives."], "rates_per_second": {"about": "At 25, 100, 250 and 400 °C, for crossing one copy of that saddle from the site that its barrier counts from, by transition-state theory with no tunnelling or recrossing. The prefactors haven't been checked against measurements, and an error of 0.1 eV in a barrier changes a rate 49-fold at 25 °C and 5.6-fold at 400 °C.", "hopping, in the easiest direction": {"prefactor": "6.2e12, 7.8e12, 1.1e13, 1.4e13 (assumed to be kT/h, so these rates may be tenfold off or more)", "note": "The barrier is under 3 kT from 25 °C in r²SCAN+rVV10 and RPBE. The motion is then no longer by separate hops, and the rate is only a scale.", "r²SCAN+rVV10": "4.7e12, 6.3e12, 9.3e12, 1.2e13", "RPBE": "5.1e12, 6.7e12, 9.8e12, 1.3e13", "fastest_over_slowest": "1.1, 1.1, 1, 1"}}, "sites_and_saddles_in_PBEsol": {"lowest site": {"place": "0.2 Å from an fcc hollow (above no atom of the second layer)", "nearest_neighbours_A": "1 Ti at 2.66, 1 Ti at 2.68, 1 Ti at 2.75", "height_over_the_clean_slab's_outermost_atom_A": 1.65, "most_displaced_atom_of_the_slab": "Ti, by 0.37 Å", "adatom's_Hirshfeld_moment_muB_along_the_top_layer's": 0.0, "change_in_the_work_function_eV": -0.13, "atoms_around_the_adatom_A": "Ag 0.00 0.00 0.00; Ti 0.15 -1.58 -2.13; Ti -1.31 1.07 -2.08; Ti 1.60 0.97 -2.02; Ti -2.56 -1.47 -1.85; Ti 2.94 -1.46 -1.77; Ti 0.11 3.37 -1.87"}, "other site 1": {"energy_over_the_lowest_site_eV": 0.001, "place": "0.2 Å from an fcc hollow (above no atom of the second layer)", "nearest_neighbours_A": "1 Ti at 2.65, 1 Ti at 2.68, 1 Ti at 2.77", "height_over_the_clean_slab's_outermost_atom_A": 1.66, "most_displaced_atom_of_the_slab": "Ti, by 0.52 Å", "adatom's_Hirshfeld_moment_muB_along_the_top_layer's": 0.0, "change_in_the_work_function_eV": -0.13, "atoms_around_the_adatom_A": "Ag 0.00 0.00 0.00; Ti 0.19 -1.56 -2.14; Ti -1.28 1.10 -2.08; Ti 1.61 0.99 -2.02; Ti -2.52 -1.44 -1.85; Ti 2.97 -1.43 -1.75; Ti 0.14 3.41 -1.89"}, "other site 2": {"energy_over_the_lowest_site_eV": 0.001, "place": "0.2 Å from an fcc hollow (above no atom of the second layer)", "nearest_neighbours_A": "1 Ti at 2.65, 1 Ti at 2.68, 1 Ti at 2.76", "height_over_the_clean_slab's_outermost_atom_A": 1.65, "most_displaced_atom_of_the_slab": "Ti, by 0.49 Å", "adatom's_Hirshfeld_moment_muB_along_the_top_layer's": 0.0, "change_in_the_work_function_eV": -0.13, "atoms_around_the_adatom_A": "Ag 0.00 0.00 0.00; Ti -1.27 0.93 -2.13; Ti 0.29 -1.66 -2.09; Ti 1.65 0.91 -2.02; Ti -2.53 -1.47 -1.84; Ti 0.23 3.29 -1.76; Ti 3.00 -1.58 -1.89"}, "other site 3": {"energy_over_the_lowest_site_eV": 0.001, "place": "an fcc hollow (above no atom of the second layer)", "nearest_neighbours_A": "1 Ti at 2.66, 1 Ti at 2.69, 1 Ti at 2.75", "height_over_the_clean_slab's_outermost_atom_A": 1.65, "most_displaced_atom_of_the_slab": "Ti, by 0.44 Å", "adatom's_Hirshfeld_moment_muB_along_the_top_layer's": 0.0, "change_in_the_work_function_eV": -0.13, "atoms_around_the_adatom_A": "Ag 0.00 0.00 0.00; Ti 1.43 0.69 -2.13; Ti -1.59 0.62 -2.07; Ti -0.06 -1.84 -2.03; Ti -0.02 2.97 -1.86; Ti 2.72 -1.79 -1.75; Ti -2.88 -1.77 -1.87"}}, "in_the_other_searches": {"r²SCAN+rVV10": {"lowest site": {"place": "an fcc hollow (above no atom of the second layer)", "nearest_neighbours_A": "2 Ti at 2.73, 1 Ti at 2.74", "size_of_the_adatom's_moment_muB": 0.17}, "saddle of the easiest hop": {"place": "an hcp hollow (above an atom of the second layer)", "nearest_neighbours_A": "1 Ti at 2.72, 2 Ti at 2.74", "size_of_the_adatom's_moment_muB": 0.16}}, "RPBE": {"lowest site": {"place": "0.2 Å from an fcc hollow (above no atom of the second layer)", "nearest_neighbours_A": "2 Ti at 2.77, 1 Ti at 2.88", "size_of_the_adatom's_moment_muB": 0.07}, "saddle of the easiest hop": {"place": "0.3 Å from a bridge", "nearest_neighbours_A": "1 Ti at 2.74, 1 Ti at 2.76, 1 Ti at 3.01", "size_of_the_adatom's_moment_muB": 0.07}}}, "clean_surface": {"work_function_eV": {"PBEsol": 4.47, "r²SCAN+rVV10": 4.09, "RPBE": 4.13}, "top_layer's_d_band_centre_from_the_Fermi_level_eV": {"PBEsol": {"Ti": 1.12}}, "largest_Hirshfeld_moment_of_an_atom_muB": {"PBEsol": 0.34, "r²SCAN+rVV10": 1.49, "RPBE": 1.03}}, "free_atom": {"moment_muB": {"PBEsol": 1.0, "r²SCAN+rVV10": 1.0, "RPBE": 1.0}}, "notes_on_the_results": {"doubts": ["A barrier this small isn't resolved, and says only that the surface is flat to within about 0.01 eV.", "The search in PBEsol ended with a site or path that DFT hadn't converged and that might change a barrier.", "At the other site 1 an atom far from the adatom has moved by 0.5 Å, so its energy probably depends on the cell's size.", "At the other site 2 an atom far from the adatom has moved by 0.4 Å, so its energy probably depends on the cell's size.", "At the other site 3 an atom far from the adatom has moved by 0.4 Å, so its energy probably depends on the cell's size.", "For the lowest site, other site 1, other site 2, other site 3 and clean slab, the program warned in PBEsol that it couldn't confirm the electronic state as the lowest.", "For the lowest site, the program warned in RPBE that a lower magnetic order may exist.", "The clean slab takes another structure in PBEsol than in r²SCAN+rVV10, so their values are for unlike surfaces."]}, "run_times": ["r²SCAN+rVV10 relaxation of a bulk metal in the DFT code (2 atoms): 12 s on 8 vCPUs (AMD EPYC).", "r²SCAN+rVV10 relaxation of a clean slab (64 atoms): 1,683 s on 16 vCPUs (AMD EPYC).", "PBEsol relaxation of a bulk metal in the DFT code (2 atoms): 9 s on 8 vCPUs (AMD EPYC).", "PBEsol relaxation of a clean slab, 2 runs (64 atoms): 147 to 1,317 s each on 16 vCPUs (Intel Xeon).", "search for sites and paths on the learned potential PET-MAD-S v1.6.0 (65 atoms): 982 s on 8 vCPUs (AMD EPYC).", "PBEsol single points that steer the search in the DFT code, 42 runs (65 atoms): 13 to 31 s each on one H100.", "search for sites and paths on the learned potential PET-MAD-S v1.6.0, corrected to the DFT points so far, 14 runs (65 atoms): 334 to 1,719 s each on 16 vCPUs (AMD EPYC, Intel Xeon).", "PBEsol points that settle a minimum, and its search for lower states, in the DFT code, 10 runs (65 atoms): 47 to 116 s each on one H100.", "PBEsol points that settle a saddle, and its search for lower states, in the DFT code, 16 runs (65 atoms): 52 to 113 s each on one H100.", "PBEsol single point of a clean slab, with the search for lower states, in the DFT code (64 atoms): 694 s on 16 vCPUs (Intel Xeon).", "PBEsol states of a free atom in the DFT code (1 atoms): 9 s on 8 vCPUs (AMD EPYC).", "r²SCAN+rVV10 single point of a clean slab, with the search for lower states, in the DFT code (64 atoms): 656 s on 16 vCPUs (Intel Xeon 6975P-C).", "r²SCAN+rVV10 states of a free atom in the DFT code (1 atoms): 28 s on 8 vCPUs (AMD EPYC).", "r²SCAN+rVV10 points that settle a minimum, and its search for lower states, in the DFT code, 2 runs (65 atoms): 48 to 78 s each on one H100.", "r²SCAN+rVV10 single points that steer the search in the DFT code, 3 runs (65 atoms): 13 to 19 s each on one H100.", "search for sites and paths on the learned potential PET-MAD-S v1.6.0, corrected to the DFT points so far, 6 runs (65 atoms): 63 to 159 s each on 8 vCPUs (AMD EPYC, Intel Xeon).", "r²SCAN+rVV10 points that settle a saddle, and its search for lower states, in the DFT code, 2 runs (65 atoms): 60 to 73 s each on one H100.", "RPBE relaxation of a bulk metal in the DFT code (2 atoms): 9 s on 8 vCPUs (AMD EPYC).", "RPBE relaxation of a clean slab, 2 runs (64 atoms): 71 to 881 s each on 16 vCPUs (Intel Xeon, Intel Xeon 6975P-C).", "RPBE single point of a clean slab, with the search for lower states, in the DFT code (64 atoms): 1,056 s on 16 vCPUs (AMD EPYC 9755).", "RPBE states of a free atom in the DFT code (1 atoms): 10 s on 8 vCPUs (AMD EPYC).", "RPBE points that settle a minimum, and its search for lower states, in the DFT code, 2 runs (65 atoms): 48 to 75 s each on one H100.", "RPBE single points that steer the search in the DFT code, 2 runs (65 atoms): 14 to 16 s each on one H100.", "RPBE points that settle a saddle, and its search for lower states, in the DFT code, 2 runs (65 atoms): 49 to 84 s each on one H100."]}